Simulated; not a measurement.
{"molecule": "Hf(NMe2)(OH)2", "what": "How (dimethylamido)dihydroxohafnium ionises, takes up an electron and breaks into ions, in the gas", "formula": "C2H8HfNO2", "ligands": {"NMe2": "dimethylamido", "OH": "hydroxo"}, "about": "Each species is calculated as one molecule in vacuum, in its lowest form found. Molecules are chosen to fill series, and some have never been made.", "series": ["The ions of M(NMe2)(OH)2, in the gas", "The ions of Hf(OH)2X, in the gas", "The ions of Hf(NMe2)X2, in the gas", "The ions of Hf(NMe2)ₙ(OH)2, in the gas", "The ions of Hf(NMe2)₃₋ₙ(OH)ₙ, in the gas", "The ions of Hf(NMe2)(OH)ₙ, in the gas", "Ions by the loss of NMe2 from M(NMe2)(OH)2, in the gas", "Ions by the loss of X from Hf(OH)2X, in the gas", "Ions by the loss of NMe2 from Hf(NMe2)X2, in the gas", "Ions by the loss of NMe2 from Hf(NMe2)₃₋ₙ(OH)ₙ, in the gas", "Ions by the loss of NMe2 from Hf(NMe2)(OH)ₙ, in the gas", "Ions by the loss of OH from M(NMe2)(OH)2, in the gas", "Ions by the loss of OH from Hf(OH)2X, in the gas", "Ions by the loss of X from Hf(NMe2)X2, in the gas", "Ions by the loss of OH from Hf(NMe2)ₙ(OH)2, in the gas", "Ions by the loss of OH from Hf(NMe2)₃₋ₙ(OH)ₙ, in the gas", "Ions by the loss of OH from Hf(NMe2)(OH)ₙ, in the gas"], "method": {"program": "PySCF 2.15.1, with density fitting. Our own code converges most of its orbitals, by direct minimisation, moves the atoms, and does some of its sums in a faster order.", "structures": "Relaxed in ωB97X-D3(BJ) and def2-TZVP (def2-SVP on C and H past 12 atoms), with core potentials beyond Kr, and with diffuse s and p functions for an anion. Differences of its forces gave the harmonic vibrations. Hirshfeld's charges and spins rest on spherical, spin-restricted Hartree–Fock atoms in their ground configurations, with fractional fillings.", "search": "A neutral's shapes, conformers and spins were searched with the learned potential OrbMol-v2, and then with DFT. Each ion was relaxed in its likely spins, first in def2-SVP, from the neutral's structure, from forms that the potential proposed and, with up to 8 atoms, from stretched and bent ones. NMe2⁺ also started with a hydrogen moved on to the radical's N, O or S. An ion is given in the lowest form that any start reached, even if its bonds changed. Other isomers weren't searched for, and may lie lower.", "energies": "Differences of single points on those structures, with all electrons and scalar relativity (X2C), in x2c-TZVPPall with diffuse s, p and d functions (on H, x2c-TZVPall with a diffuse s). Each electronic state is the lowest found in ωB97X-D3(BJ), and the other methods start from it. Open shells are unrestricted, and so is a singlet where that was found to lower it. The main method is ωB97M-V, whose VV10 term is added after convergence, and B2GP-PLYP is a double hybrid. Each species has the spin that is lowest in ωB97M-V, unless all three other functionals put another lower. PBE0, and r²SCAN more so, tend to spread a hole or an extra electron too widely, which makes such ions too stable. An anion counts only if it holds its electron, in ωB97M-V and at its own structure, since the energy of one that doesn't depends on the basis.", "CCSD(T)": "On BHandHLYP's determinant of the same state, in x2c-QZVPPall with diffuse s to f functions (on H, x2c-TZVPPall with diffuse s and p). The empty orbitals are cut to the natural ones with fillings over about 10⁻⁴, and MP2 adds the rest. The valence is correlated, with the outer core of groups 1 to 12 and the filled d shell of groups 13 and 14. It isn't extrapolated to a complete basis.", "shared_terms": "Every method's value includes the same spin–orbit shift, from two-component X2C with Boettger's screening, in a split-valence basis, with 30% exact and 70% non-collinear Slater exchange, whose spin part is scaled where a transition metal's spin would otherwise change. In tests that scaling itself lowered a state by up to 0.14 eV (2% of an ionisation energy), and which states had it isn't recorded. The shift can also miss much of a degenerate level's lowering, which matters most in small radicals of heavy metals. Adiabatic values and thresholds are for 0 K, with the same unscaled zero-point energies. Vertical ones have none. An affinity is positive where the anion lies below the neutral.", "neutrals_whose_search_was_refined_in_PBE0-D3(BJ)_in_dft": ["Hf(NMe2)(OH)2", "Hf(OH)2", "NMe2", "OH"]}, "checks_against_measurements": ["On 24 measured vertical ionisation energies of transition metals' compounds (d⁰ and d¹⁰ halides and oxides, metallocenes and two carbonyls), ωB97M-V is off by a mean of 0.22 eV (2.3%), which passes the limit of 5% that was set beforehand, as do its trends. It had no case like this one, so this counts as unchecked.", "On 23 measured adiabatic ionisation energies of transition metals' compounds (small oxides, carbonyls, Cp compounds and three monofluorides), ωB97M-V is off by a mean of 0.22 eV (2.9%), which passes the limit of 5% that was set beforehand, as do its trends. It had no case like this one, so this counts as unchecked.", "On 36 measured adiabatic electron affinities of transition metals' compounds (mostly oxides and carbonyls, with only two halides), ωB97M-V is off by a mean of 0.20 eV (9.8%), which passes the limit of 12% that was set beforehand, as do its trends. It had no case like this one, so this counts as unchecked.", "On 14 measured vertical detachment energies (two thirds of them of metal halides' closed-shell anions), ωB97M-V is off by a mean of 0.13 eV (2.7%), but that is too few to judge. It gave no value for 1 more. Its mean signed error is -2.0%, and its largest is 0.22 eV. Its differences between related molecules are 17% off, and 5 of the 5 that are clearly not zero have the right sign. The other methods' mean errors are PBE0-D3(BJ) 11.1% on 14, r²SCAN-D4 15.0% on 14, B2GP-PLYP-D3(BJ) 5.4% on 14, CCSD(T) 1.2% on 14.", "On 16 measured thresholds of dissociative ionisation (of halomethanes, three hydrides and three carbonyls), ωB97M-V is off by a mean of 0.25 eV (2.1%), which passes the limit of 3% that was set beforehand, as do its trends. It had no case like this one, so this counts as unchecked.", "Vertical affinities and the other thresholds have no check of their own."], "check_of_the_search": "120 of these molecules, of up to 25 atoms, were drawn at random and calculated again from other starts, with twice the search. Of 63 main-group ones, 59 kept their ionisation energies and adiabatic affinity within 0.05 eV (about 0.5% of an ionisation energy), and in 1 a value changed by over 0.2 eV or only one search found the ion. Of 57 with a transition metal, 54 kept their ionisation energies and adiabatic affinity within 0.05 eV (about 0.5% of an ionisation energy), and in none a value changed by over 0.2 eV or only one search found the ion.", "check_in_a_second_code": "Psi4 1.11 repeated ωB97M-V's single points for 56 small molecules drawn at random, from its own first guess and with no search for the electronic state. Of 99 adiabatic ionisation energies and affinities, 88 agree within 0.02 eV (about 0.2% of an ionisation energy, or 1% of an affinity), and 9 differ by over 0.1 eV. In 8 of those Psi4's total energies are the higher, as they would be if it stopped in a higher state. The median difference is 0.3 meV. ", "ionisation": {"vertical_ionisation_energy": {"eV": {"ωB97M-V": 6.12, "PBE0-D3(BJ)": 6.18, "r²SCAN-D4": 6.24, "B2GP-PLYP-D3(BJ)": 6.1, "CCSD(T)": 6.12}, "agreement": "They agree on its sign, and span 0.14 eV (2% of ωB97M-V's).", "of_which_eV": {"spin–orbit": 0.0}}, "adiabatic_ionisation_energy": {"eV": {"ωB97M-V": 5.93, "PBE0-D3(BJ)": 5.97, "r²SCAN-D4": 6.02, "B2GP-PLYP-D3(BJ)": 5.93, "CCSD(T)": 5.98}, "agreement": "They agree on its sign, and span 0.09 eV (2% of ωB97M-V's).", "of_which_eV": {"zero-point": 0.06, "spin–orbit": -0.03}}, "the_ion's_relaxation_from_the_neutral's_structure_in_ωB97M-V_eV": -0.21, "the_orbital_that_is_emptied_in_ωB97M-V": {"percent_on": {"Hf 5d": 54, "Hf 6s": 40, "beyond the free atoms' filled and partly filled shells": 5}, "rms_radius_Å": 1.7, "without_that_electron_it_is_a": "singlet"}}, "attachment": {"vertical_electron_affinity": {"eV": {"ωB97M-V": 0.19, "PBE0-D3(BJ)": 0.17, "r²SCAN-D4": 0.11, "B2GP-PLYP-D3(BJ)": 0.28, "CCSD(T)": 0.38}, "agreement": "They agree on its sign, and span 0.27 eV (142% of ωB97M-V's).", "of_which_eV": {"spin–orbit": 0.0}}, "adiabatic_electron_affinity": {"eV": {"ωB97M-V": 0.34, "PBE0-D3(BJ)": 0.32, "r²SCAN-D4": 0.25, "B2GP-PLYP-D3(BJ)": 0.37, "CCSD(T)": 0.47}, "agreement": "They agree on its sign, and span 0.22 eV (65% of ωB97M-V's).", "of_which_eV": {"zero-point": 0.07, "spin–orbit": -0.01}}, "anion's_vertical_detachment_energy": {"eV": {"ωB97M-V": 0.81, "PBE0-D3(BJ)": 0.74, "r²SCAN-D4": 0.68, "B2GP-PLYP-D3(BJ)": 0.82, "CCSD(T)": 0.91}, "agreement": "They agree on its sign, and span 0.23 eV (28% of ωB97M-V's).", "of_which_eV": {"spin–orbit": 0.0}}, "the_ion's_relaxation_from_the_neutral's_structure_in_ωB97M-V_eV": -0.1, "the_extra_electron's_orbital_in_the_relaxed_anion_in_ωB97M-V": {"percent_on": {"Hf 6s": 44, "Hf 5d": 37, "H 1s": 5, "beyond the free atoms' filled and partly filled shells": 11}, "rms_radius_Å": 2.4, "without_that_electron_it_is_a": "doublet"}}, "breaking": {"a_threshold_is": "The least energy that an electron has to bring, for two parts at rest in their lowest forms. An ion can appear later than that, since no barrier or rate of breaking is calculated, and attachment happens only at the molecule's resonances, which aren't calculated either. A negative threshold means that the step gives out energy. To break a bond into neutrals or an ion pair, an electron usually has to excite the molecule first, which can take several eV more than the energy given. Only the breaks that are listed were calculated, and another, such as one within a ligand or the loss of H2 or HX, may need less.", "breaks": [{"parts": [{"species": "Hf(OH)2", "name": "dihydroxohafnium", "spins": {"Hf(OH)2": "singlet", "Hf(OH)2⁺": "doublet", "Hf(OH)2⁻": "doublet"}, "in_ωB97M-V_eV": {"adiabatic ionisation energy": 6.66, "adiabatic electron affinity": 0.1}}, {"species": "NMe2", "name": "dimethylaminyl radical", "spins": {"NMe2": "doublet", "NMe2⁺": "singlet", "NMe2⁻": "singlet"}, "in_ωB97M-V_eV": {"adiabatic ionisation energy, to NMe2⁺ (rearranged)": 5.76, "adiabatic electron affinity": 0.47}, "notes": ["NMe2⁺ has 1 stretched or broken C–H bond (1.97 Å) and 1 new N–H contact at a bonding distance (1.02 Å).", "In the search's def2-SVP, the lowest form with the neutral's bonds is a triplet 3.2 eV higher, which may not be a minimum."]}], "thresholds": [{"bond dissociation energy at 0 K": "Hf(NMe2)(OH)2 → Hf(OH)2 + NMe2", "eV": {"ωB97M-V": 3.65, "PBE0-D3(BJ)": 3.84, "r²SCAN-D4": 4.12, "B2GP-PLYP-D3(BJ)": 3.84, "CCSD(T)": 3.7}, "agreement": "They agree on its sign, and span 0.47 eV (13% of ωB97M-V's).", "of_which_eV": {"zero-point": -0.09, "spin–orbit": 0.04}}, {"dissociative ionisation": "e⁻ + Hf(NMe2)(OH)2 → Hf(OH)2⁺ + NMe2 + 2 e⁻", "eV": {"ωB97M-V": 10.31, "PBE0-D3(BJ)": 10.21, "r²SCAN-D4": 10.23, "B2GP-PLYP-D3(BJ)": 10.39, "CCSD(T)": 10.43}, "agreement": "They agree on its sign, and span 0.22 eV (2% of ωB97M-V's).", "of_which_eV": {"zero-point": -0.07, "spin–orbit": 0.0}, "dissociation_energy_of_Hf(NMe2)(OH)2⁺_into_these_in_ωB97M-V_eV": 4.38}, {"dissociative ionisation": "e⁻ + Hf(NMe2)(OH)2 → Hf(OH)2 + NMe2⁺ (rearranged) + 2 e⁻", "eV": {"ωB97M-V": 9.4, "PBE0-D3(BJ)": 9.73, "r²SCAN-D4": 10.11, "B2GP-PLYP-D3(BJ)": 9.57, "CCSD(T)": 9.43}, "agreement": "They agree on its sign, and span 0.71 eV (8% of ωB97M-V's).", "of_which_eV": {"zero-point": 0.06, "spin–orbit": 0.04}, "dissociation_energy_of_Hf(NMe2)(OH)2⁺_into_these_in_ωB97M-V_eV": 3.47}, {"dissociative attachment": "e⁻ + Hf(NMe2)(OH)2 → Hf(OH)2⁻ + NMe2", "eV": {"ωB97M-V": 3.54, "PBE0-D3(BJ)": 3.59, "r²SCAN-D4": 3.64, "B2GP-PLYP-D3(BJ)": 3.69, "CCSD(T)": 3.54}, "agreement": "They agree on its sign, and span 0.15 eV (4% of ωB97M-V's).", "of_which_eV": {"zero-point": -0.16, "spin–orbit": -0.04}, "dissociation_energy_of_Hf(NMe2)(OH)2⁻_into_these_in_ωB97M-V_eV": 3.88}, {"dissociative attachment": "e⁻ + Hf(NMe2)(OH)2 → Hf(OH)2 + NMe2⁻", "eV": {"ωB97M-V": 3.18, "PBE0-D3(BJ)": 3.44, "r²SCAN-D4": 3.72, "B2GP-PLYP-D3(BJ)": 3.38, "CCSD(T)": 3.19}, "agreement": "They agree on its sign, and span 0.54 eV (17% of ωB97M-V's).", "of_which_eV": {"zero-point": -0.17, "spin–orbit": 0.04}, "dissociation_energy_of_Hf(NMe2)(OH)2⁻_into_these_in_ωB97M-V_eV": 3.52}, {"ion pair": "e⁻ + Hf(NMe2)(OH)2 → Hf(OH)2⁻ + NMe2⁺ (rearranged) + e⁻", "eV": {"ωB97M-V": 9.3, "PBE0-D3(BJ)": 9.48, "r²SCAN-D4": 9.63, "B2GP-PLYP-D3(BJ)": 9.42, "CCSD(T)": 9.28}, "agreement": "They agree on its sign, and span 0.35 eV (4% of ωB97M-V's).", "of_which_eV": {"zero-point": -0.01, "spin–orbit": -0.04}}]}, {"parts": [{"species": "Hf(NMe2)(OH)", "name": "(dimethylamido)(hydroxo)hafnium", "spins": {"Hf(NMe2)(OH)": "singlet", "Hf(NMe2)(OH)⁺": "doublet", "Hf(NMe2)(OH)⁻": "doublet"}, "in_ωB97M-V_eV": {"adiabatic ionisation energy": 6.17, "adiabatic electron affinity": 0.05}}, {"species": "OH", "name": "hydroxyl radical", "spins": {"OH": "doublet", "OH⁺": "triplet", "OH⁻": "singlet"}, "in_ωB97M-V_eV": {"adiabatic ionisation energy": 12.98, "adiabatic electron affinity": 1.7}}], "thresholds": [{"bond dissociation energy at 0 K": "Hf(NMe2)(OH)2 → Hf(NMe2)(OH) + OH", "eV": {"ωB97M-V": 5.41, "PBE0-D3(BJ)": 5.49, "r²SCAN-D4": 5.85, "B2GP-PLYP-D3(BJ)": 5.48, "CCSD(T)": 5.39}, "agreement": "They agree on its sign, and span 0.46 eV (9% of ωB97M-V's).", "of_which_eV": {"zero-point": -0.1, "spin–orbit": 0.02}}, {"dissociative ionisation": "e⁻ + Hf(NMe2)(OH)2 → Hf(NMe2)(OH)⁺ + OH + 2 e⁻", "eV": {"ωB97M-V": 11.58, "PBE0-D3(BJ)": 11.39, "r²SCAN-D4": 11.51, "B2GP-PLYP-D3(BJ)": 11.51, "CCSD(T)": 11.62}, "agreement": "They agree on its sign, and span 0.23 eV (2% of ωB97M-V's).", "of_which_eV": {"zero-point": -0.07, "spin–orbit": -0.01}, "dissociation_energy_of_Hf(NMe2)(OH)2⁺_into_these_in_ωB97M-V_eV": 5.65}, {"dissociative ionisation": "e⁻ + Hf(NMe2)(OH)2 → Hf(NMe2)(OH) + OH⁺ + 2 e⁻", "eV": {"ωB97M-V": 18.38, "PBE0-D3(BJ)": 18.45, "r²SCAN-D4": 18.85, "B2GP-PLYP-D3(BJ)": 18.41, "CCSD(T)": 18.31}, "agreement": "They agree on its sign, and span 0.54 eV (3% of ωB97M-V's).", "of_which_eV": {"zero-point": -0.14, "spin–orbit": 0.02}, "dissociation_energy_of_Hf(NMe2)(OH)2⁺_into_these_in_ωB97M-V_eV": 12.45}, {"dissociative attachment": "e⁻ + Hf(NMe2)(OH)2 → Hf(NMe2)(OH)⁻ + OH", "eV": {"ωB97M-V": 5.36, "PBE0-D3(BJ)": 5.26, "r²SCAN-D4": 5.41, "B2GP-PLYP-D3(BJ)": 5.42, "CCSD(T)": 5.3}, "agreement": "They agree on its sign, and span 0.16 eV (3% of ωB97M-V's).", "of_which_eV": {"zero-point": -0.16, "spin–orbit": -0.05}, "dissociation_energy_of_Hf(NMe2)(OH)2⁻_into_these_in_ωB97M-V_eV": 5.7}, {"dissociative attachment": "e⁻ + Hf(NMe2)(OH)2 → Hf(NMe2)(OH) + OH⁻", "eV": {"ωB97M-V": 3.7, "PBE0-D3(BJ)": 3.92, "r²SCAN-D4": 4.24, "B2GP-PLYP-D3(BJ)": 3.74, "CCSD(T)": 3.61}, "agreement": "They agree on its sign, and span 0.63 eV (17% of ωB97M-V's).", "of_which_eV": {"zero-point": -0.09, "spin–orbit": 0.02}, "dissociation_energy_of_Hf(NMe2)(OH)2⁻_into_these_in_ωB97M-V_eV": 4.04}, {"ion pair": "e⁻ + Hf(NMe2)(OH)2 → Hf(NMe2)(OH)⁺ + OH⁻ + e⁻", "eV": {"ωB97M-V": 9.87, "PBE0-D3(BJ)": 9.81, "r²SCAN-D4": 9.89, "B2GP-PLYP-D3(BJ)": 9.77, "CCSD(T)": 9.84}, "agreement": "They agree on its sign, and span 0.12 eV (1% of ωB97M-V's).", "of_which_eV": {"zero-point": -0.06, "spin–orbit": -0.01}}]}], "notes": ["In ωB97M-V the lowest dissociative ionisation here is e⁻ + Hf(NMe2)(OH)2 → Hf(OH)2 + NMe2⁺ (rearranged) + 2 e⁻, at 9.40 eV. It's the lowest in the other methods too.", "Of the thresholds given, the lowest whose ion keeps its own bonds is e⁻ + Hf(NMe2)(OH)2 → Hf(OH)2⁺ + NMe2 + 2 e⁻, at 10.31 eV.", "In ωB97M-V the lowest dissociative attachment here is e⁻ + Hf(NMe2)(OH)2 → Hf(OH)2 + NMe2⁻, at 3.18 eV. Another is lower in r²SCAN-D4."]}, "structures": [{"species": "Hf(NMe2)(OH)2", "spin": "doublet", "⟨S²⟩_in_ωB97M-V": 0.75, "in_ωB97X-D3(BJ)": {"parts": [{"part": "Hf", "count": 1, "Hirshfeld_charge_e": 0.61, "Hirshfeld_spin": 0.94}, {"part": "NMe2", "count": 1, "distances_Å": {"Hf–N": 2.029}, "Hirshfeld_charge_e": -0.15, "Hirshfeld_spin": 0.02}, {"part": "OH", "count": 2, "distances_Å": {"Hf–O": 1.94}, "Hirshfeld_charge_e": -0.23, "Hirshfeld_spin": 0.02}], "angles_degrees": {"N–Hf–O": [115], "O–Hf–O": [130]}, "zero_point_energy_eV": 2.902, "atoms_Å": "Hf 0.000 0.000 0.000; C -1.157 -1.966 -2.070; N -0.679 -0.620 -1.808; C -0.744 0.235 -2.980; H -0.558 -2.465 -2.856; H -1.094 -2.583 -1.158; H -2.213 -1.966 -2.404; H -0.375 1.246 -2.743; H -1.781 0.335 -3.355; H -0.127 -0.162 -3.809; O 0.525 1.866 0.080; H 0.827 2.729 0.353; O -0.008 -1.360 1.382; H 0.070 -1.849 2.198"}}, {"species": "Hf(NMe2)(OH)2⁺", "spin": "singlet", "spins_relaxed": ["singlet", "triplet"], "starts_relaxed": {"by the learned potential": 34, "by DFT": 3}, "in_ωB97X-D3(BJ)": {"parts": [{"part": "Hf", "count": 1, "Hirshfeld_charge_e": 1.19}, {"part": "NMe2", "count": 1, "distances_Å": {"Hf–N": 1.966}, "Hirshfeld_charge_e": 0.07}, {"part": "OH", "count": 2, "distances_Å": {"Hf–O": 1.891}, "Hirshfeld_charge_e": -0.13}], "angles_degrees": {"N–Hf–O": [111], "O–Hf–O": [123]}, "zero_point_energy_eV": 2.958, "atoms_Å": "Hf 0.000 0.000 0.000; C -1.617 -1.799 -1.827; N -0.959 -0.501 -1.642; C -1.202 0.428 -2.751; H -1.236 -2.294 -2.735; H -1.428 -2.459 -0.966; H -2.706 -1.669 -1.931; H -0.711 1.395 -2.564; H -2.283 0.607 -2.875; H -0.806 0.012 -3.692; O 0.109 1.880 0.171; H 0.079 2.804 0.429; O -0.473 -1.139 1.434; H -0.761 -1.552 2.251"}}, {"species": "Hf(NMe2)(OH)2⁻", "spin": "singlet", "spins_relaxed": ["singlet", "triplet"], "starts_relaxed": {"by the learned potential": 60, "by DFT": 4}, "in_ωB97X-D3(BJ)": {"parts": [{"part": "Hf", "count": 1, "Hirshfeld_charge_e": 0.07}, {"part": "NMe2", "count": 1, "distances_Å": {"Hf–N": 2.071}, "Hirshfeld_charge_e": -0.35}, {"part": "OH", "count": 2, "distances_Å": {"Hf–O": 1.995}, "Hirshfeld_charge_e": -0.36}], "angles_degrees": {"N–Hf–O": [115, 116], "O–Hf–O": [123]}, "zero_point_energy_eV": 2.832, "atoms_Å": "Hf 0.000 0.000 0.000; C -1.022 -2.190 -1.961; N -1.037 -0.790 -1.609; C -1.816 0.001 -2.531; H -0.602 -2.363 -2.977; H -0.404 -2.760 -1.248; H -2.040 -2.637 -1.949; H -1.795 1.065 -2.241; H -2.882 -0.314 -2.557; H -1.431 -0.068 -3.573; O 0.202 1.985 0.010; H -0.327 2.352 0.742; O 1.315 -1.234 0.853; H 0.984 -1.503 1.728"}}], "run_times": ["ωB97X-D3(BJ) relaxations of a neutral species, with its vibrations, and its single points in four functionals and with spin–orbit coupling, and its ions at that structure, its Hartree–Fock orbitals and its dipole in small fields, in PySCF, 2 runs (12 to 14 atoms): 718 to 1,062 s each on 8 vCPUs (AMD EPYC).", "CCSD(T) in a quadruple-zeta basis, in PySCF, 11 runs (12 to 14 atoms): 330 to 4,245 s each on 16 vCPUs (AMD EPYC, Intel Xeon).", "search over the ions' shapes, conformers and spins, with the learned potential OrbMol-v2, 4 runs (5 to 14 atoms): 43 to 109 s each on 4 vCPUs (AMD EPYC).", "ωB97X-D3(BJ) relaxations of a cation, with its vibrations, and its single points in four functionals and with spin–orbit coupling, in PySCF, 2 runs (12 to 14 atoms): 643 to 705 s each on 8 vCPUs (AMD EPYC).", "ωB97X-D3(BJ) relaxations of an anion, with its vibrations, and its single points in four functionals and with spin–orbit coupling, in PySCF, 2 runs (12 to 14 atoms): 926 to 1,585 s each on 8 vCPUs (AMD EPYC).", "ωB97X-D3(BJ) relaxations of a neutral species, with its vibrations, and its single points in four functionals and with spin–orbit coupling, and its ions at that structure, its Hartree–Fock orbitals and its dipole in small fields, in PySCF, 3 runs (2 to 9 atoms): 21 to 333 s each on 4 vCPUs (AMD EPYC, Intel Xeon).", "CCSD(T) in a quadruple-zeta basis, in PySCF, 3 runs (5 atoms): 121 to 476 s each on 8 vCPUs (AMD EPYC).", "ωB97X-D3(BJ) relaxations of a cation, with its vibrations, and its single points in four functionals and with spin–orbit coupling, in PySCF, 3 runs (2 to 9 atoms): 16 to 284 s each on 4 vCPUs (AMD EPYC, Intel Xeon).", "ωB97X-D3(BJ) relaxations of an anion, with its vibrations, and its single points in four functionals and with spin–orbit coupling, in PySCF, 3 runs (2 to 9 atoms): 16 to 473 s each on 4 vCPUs (AMD EPYC).", "CCSD(T) in a quadruple-zeta basis, in PySCF, 6 runs (2 to 9 atoms): 8 to 250 s each on 4 vCPUs (AMD EPYC, Intel Xeon).", "search over shapes, conformers and spins, with the learned potential OrbMol-v2 (12 atoms): 71 s on 4 vCPUs (AMD EPYC)."]}